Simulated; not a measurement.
{"formula": "KLuP2O7", "space_group": "P2_1/c", "property": "band gap", "method": {"name": "HSE06, without phonons or spin–orbit coupling, but for the values that name the coupling", "program": "dft"}, "notes": ["Coordinates of k are in the reciprocal axes of the conventional cell."], "values": {"band_gap_eV": 6.93, "gap_type": "indirect", "valence_top_at": "zone-boundary point k = (0.5, 0, 0)", "conduction_bottom_at": "Γ", "least_direct_gap_eV": 7.02, "least_direct_gap_at": "Γ", "band_gap_with_spin_orbit_eV": 6.89}, "structure": {"cell": {"a": 7.559, "b": 10.808, "c": 8.566, "beta": 107.11}, "sites": [["K", "4e", 0.1727, 0.179, 0.0682], ["Lu", "4e", 0.2329, 0.5961, 0.2538], ["P", "4e", 0.1298, 0.6022, 0.815], ["P", "4e", 0.4441, 0.6428, 0.6934], ["O", "4e", 0.0116, -0.0004, 0.2122], ["O", "4e", 0.0708, 0.7294, 0.7404], ["O", "4e", 0.1337, 0.5965, 0.9913], ["O", "4e", 0.3384, 0.5764, 0.8104], ["O", "4e", 0.3306, 0.6141, 0.52], ["O", "4e", 0.3653, 0.0841, 0.7601], ["O", "4e", 0.4584, 0.7205, 0.2371]], "relaxed_in": "r²SCAN", "starting_structure": "a calculated one from the Materials Project"}, "ground_state": {"method": "r²SCAN", "program": "dft", "energy_above_hull_meV_per_atom": 0, "band_gap_eV": 5.81, "magnetic_order": "none"}, "notes_on_the_results": {"notes": ["The gap with spin–orbit coupling is HSE06's, less the 0.04 eV that the coupling takes from the gap in r²SCAN on this structure."], "on_the_method": {"known_error": "In our tests on 19 crystals other than halides to which it gave over 6 eV, HSE06 missed the measured gap, mostly an edge of absorption, by 0.65 eV on average, and was usually too narrow."}}, "run_times": {"this_property": ["HSE06 single point with band energies (44 atoms, 8 k-points, bands at 4 k-points): 33 s on 32 vCPUs (AMD EPYC).", "r²SCAN+SOC single point with band energies (44 atoms, 20 k-points, with a search for the band edges over many further k-points): 69 s on 16 vCPUs (AMD EPYC).", "Together these used 36 vCPU-minutes.", "Of these, the runs added for a study of the band edges with spin–orbit coupling (methods run: r²SCAN+SOC) used 18 vCPU-minutes.", "A calculation may also rest on runs that weren't added for it."]}}